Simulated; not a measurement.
{"material": "amorphous Zr₆₇Si₃₃ oxide", "nominal_atomic_percent": {"O": 66.67, "Si": 11.0, "Zr": 22.33}, "how_its_cells_were_made": "The learned potential PET-MAD-S 1.6 cooled 6 melts of about 100 atoms (starting temperature 3700 to 4200 K) at 80 to 93 K/ps, with its pressure corrected to DFT's, to 45% of their starting temperature, and then to 300 K in a few ps. VASP, in r²SCAN+rVV10 without spin, then relaxed each glass's atoms and volume at 0 K. Springs kept the hot anions from pairing. So fast a quench leaves more disorder than a real glass has, and the composition may really crystallise or unmix.", "cell": "Number 2 of 6. One cell's values scatter about the glass's.", "atoms_in_the_cell": {"O": 66, "Si": 11, "Zr": 22}, "structure": {"method": "A learned potential's quench, last relaxed in r²SCAN+rVV10 by our DFT code.", "cubic_cell_side_angstrom": 10.856, "positions_angstrom": {"O": [[2.09, 1.5, 6.94], [0.16, 0.4, 8.66], [10.66, 6.78, 5.2], [8.41, 0.8, 8.23], [0.54, 2.38, 4.64], [8.82, 7.92, 6.65], [1.96, 4.45, 3.43], [8.7, 8.22, 3.78], [4.18, 2.61, 5.92], [0.19, 4.27, 6.6], [0.41, 2.02, 1.42], [3.71, 8.46, 1.26], [2.78, 4.27, 7.19], [9.17, 7.8, 0.75], [1.68, 9.79, 6.55], [4.2, 5.89, 5.28], [3.79, 6.58, 8.17], [9.36, 10.79, 10.56], [0.38, 7.61, 7.59], [9.06, 3.02, 2.29], [9.93, 4.35, 4.25], [9.69, 2.42, 9.99], [3.86, 4.11, 9.43], [7.94, 4.39, 0.03], [3.24, 0.59, 4.26], [1.14, 9.7, 4.1], [7.17, 0.15, 4.48], [0.35, 8.28, 2.26], [8.39, 5.38, 6.15], [10.14, 10.63, 5.76], [5.99, 2.03, 2.59], [3.99, 10.81, 0.33], [3.42, 8.16, 4.16], [3.25, 5.98, 0.43], [5.98, 7.81, 4.29], [0.66, 6.84, 0.2], [2.3, 9.44, 9.86], [7.33, 2.0, 0.56], [7.09, 9.88, 7.0], [10.02, 10.75, 2.61], [6.15, 7.57, 7.53], [1.44, 4.37, 0.88], [6.55, 8.19, 1.36], [5.85, 6.19, 9.82], [4.19, 0.25, 7.94], [9.8, 5.07, 9.09], [7.5, 5.48, 2.98], [5.22, 10.34, 2.77], [7.79, 3.51, 8.57], [2.44, 1.64, 9.48], [10.22, 5.83, 2.29], [5.42, 2.1, 9.3], [4.74, 8.39, 9.83], [5.62, 4.27, 7.65], [1.66, 5.46, 9.2], [6.51, 1.65, 6.6], [9.08, 2.52, 6.03], [4.32, 3.55, 3.62], [6.47, 10.49, 10.17], [3.5, 2.4, 1.3], [4.52, 6.21, 2.74], [8.0, 8.43, 9.07], [5.47, 4.53, 0.97], [1.72, 10.46, 1.79], [7.63, 10.54, 1.7], [6.76, 3.33, 4.59]], "Si": [[3.07, 5.18, 8.48], [10.36, 3.37, 5.47], [9.64, 0.9, 9.25], [8.92, 3.88, 9.69], [0.44, 9.82, 2.63], [7.57, 8.41, 7.52], [4.58, 7.02, 4.18], [10.48, 7.15, 1.38], [1.72, 5.68, 10.8], [5.16, 7.19, 8.74], [3.64, 9.28, 10.71]], "Zr": [[2.05, 10.69, 8.28], [6.05, 4.02, 9.7], [5.46, 1.78, 4.53], [3.34, 9.76, 3.06], [3.73, 2.46, 7.97], [10.17, 5.98, 7.29], [3.5, 4.3, 1.92], [2.13, 1.31, 0.54], [6.14, 0.42, 8.36], [8.36, 0.56, 6.08], [7.07, 9.25, 3.35], [0.15, 3.86, 2.53], [1.48, 0.63, 5.29], [8.88, 6.24, 4.21], [0.01, 8.62, 5.95], [7.96, 9.14, 0.05], [7.17, 3.77, 6.51], [7.12, 3.75, 2.13], [5.16, 6.85, 0.92], [5.86, 0.69, 1.08], [9.17, 1.25, 1.34], [3.17, 4.23, 5.12]]}}, "density": {"method": "The volume that VASP's r²SCAN+rVV10 gave after the learned potential's quench.", "known_error": "It was 4% from the measured density (root mean square) in 45 oxide glasses and dense films.", "g_per_cm3": 4.38}, "thermal_conductivity": {"method": "Calculated by the harmonic theory of Allen and Feldman, in r²SCAN+rVV10 without spin, by our plane-wave PAW DFT code. That relaxed the cell's atoms again at its volume, to 0.003 eV/Å, and found its force constants by perturbation theory, at 500 eV and Γ. They were interpolated to 4×4×4 wavevectors, with the long-ranged forces of the Born charges. A mode's diffusivity sums its couplings to the others by the heat flux, and we gave that sum's delta function a Gaussian's standard deviation of 1.2 meV, which is four spacings of the lower half of the modes. The modes have Bose–Einstein statistics, and the structure is frozen at every temperature. Anharmonicity, the long free paths of sound waves, any electrons' heat and a film's interfaces are left out.", "known_error": "It usually reads low, and it failed its check on films. For about 55 bulk oxide glasses at room temperature, it gave a median 0.8 of the measured value, and 0.65 to 1.1 for eight in ten. About a quarter of those were measured as diffusivities, which we multiplied by our own heat capacities. For 19 oxide and nitride films the median was 0.8 too, but that range was 0.5 to 1.6, and it predicted the changes between one laboratory's films no better than assuming none. In–Zn and In–Ga–Zn oxides read 0.45 to 0.75, and no oxide of Hf or Zr could be checked. Other temperatures are nearly unchecked, and the cold values can be much lower still, as Si₃N₄'s was at 100 K.", "at_300_k_w_per_m_k": 0.812, "along_x_y_and_z_at_300_k_w_per_m_k": [0.779, 0.885, 0.773], "by_temperature_w_per_m_k": {"100 K": 0.404, "150 K": 0.564, "200 K": 0.676, "250 K": 0.755, "300 K": 0.812, "400 K": 0.885, "500 K": 0.927, "600 K": 0.953}}, "dielectric_response": {"method": "Perturbation theory in r²SCAN+rVV10 by our DFT code, on a shifted 2×2×2 mesh, with the ions' part from the harmonic modes at Γ. One soft mode can dominate that part in a cell.", "known_error": "These weren't themselves checked against measurements. In 356 oxide cells both constants were a median 2% above those of a method in VASP, whose static constant erred by about 25% against measured oxides. That one was 1.6 to 1.8 times too high for five of nine films with much La or Zr, and only 0.4 to 0.6 of the four highest measured constants, those of Nb₂O₅, SrTa₂O₆, LaLuO₃ and a bismuth borate.", "electronic_dielectric_constant": 3.76, "static_dielectric_constant": 16.0, "mean_born_charges_e": {"O": -2.24, "Si": 3.53, "Zr": 4.96}}, "run_times": ["r²SCAN+rVV10 relaxation, perturbation theory with a field and Allen–Feldman sums in our DFT code (99 atoms): 577 s on 16 vCPUs (AMD EPYC)."]}